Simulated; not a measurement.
{"formula": "CdGaSbSe", "space_group": "R3m", "property": "point defect", "of": {"defect": "interstitial H"}, "method": {"name": "r²SCAN+rVV10 supercell at one k-point, searched from several starting structures in PBEsol, corrected for its size, and set against HSE06's band edges", "program": "VASP 6.6.1, with our DFT code for the band edges and the permittivity, and pydefect 0.10.1 for the correction", "known_error": "Hydrogen's levels were 0.07 eV from measured ones on average in eight semiconductors; formation energies were 0.5 eV off for Schottky and Frenkel pairs, nearly all in halides, and a like calculation of neutral oxygen vacancies was 0.8 eV off."}, "notes": ["Charges from +1 to −1 were calculated, in a supercell of 48 atoms whose images lie 11.4 Å apart. There, at one mean-value k-point, away from Γ, VASP relaxed twelve defect structures with PBEsol, and then, with r²SCAN+rVV10, the best at each charge that the defect held. A relaxation stops, often at its first step in the second functional, once it is predicted to gain under 4 meV more in the first or 8 meV in the second, and that gain is counted. One that runs out of steps may have up to 50 meV left. The size correction (after Kumagai and Oba) uses a static permittivity of 12.5 to 12.9 by axis.", "H₂ is taken as no richer than at 1000 K and 1 bar, and all else is at 0 K.", "Only its likeliest places were calculated, so a lower one may have been missed. Only the nearest neighbours are listed, so longer bonds may be left out.", "The remaining notes are on the crystal's structure and ground state.", "Without spin–orbit coupling, a narrow gap in r²SCAN+rVV10 of a compound of Sb, Te, Hg or Tl can be too wide as well as too narrow.", "With spin–orbit coupling a gap in r²SCAN+rVV10 is usually too narrow, so it needn't be nearer the real one than the gap without."], "structure": {"cell": {"a": 4.305, "c": 21.238}, "sites": [["Cd", "3a", 0, 0, 0], ["Ga", "3a", 0, 0, 0.4956], ["Sb", "3a", 0, 0, 0.8692], ["Se", "3a", 0, 0, 0.3799]], "relaxed_in": "r²SCAN+rVV10", "starting_structure": "a guess, made by putting other elements into a structure that a learned potential had relaxed, and scaling its cell"}, "values": {"host_band_gap_eV": 0.97, "stable_charges": [1, -1], "transition_levels": [{"charges": "+1/-1", "above_valence_band_eV": 0.76, "below_conduction_band_eV": 0.2}], "formation_energy_with_fermi_level_at_valence_band_top_eV": {"+1": 1.25, "-1": 2.77}, "formation_energy_with_fermi_level_in_mid_gap_eV": 1.73, "growth_for_these_energies": {"favours_the_defect": "most", "chemical_potentials_from_elements_at_0_K_eV": {"H": -0.71}, "in_equilibrium_with": ["H₂ gas at 1000 K and 1 bar"]}}, "ground_state": {"method": "r²SCAN+rVV10", "program": "our DFT code", "energy_above_hull_meV_per_atom": 13, "magnetic_order": "none"}, "notes_on_the_results": {"notes": ["Aligned by the mean electrostatic potential, HSE06's valence-band top lies 0.16 eV below r²SCAN+rVV10's, and its conduction-band bottom 0.22 eV above r²SCAN+rVV10's, whose gap is 0.59 eV with the supercell's settings. These values leave out spin–orbit coupling, which narrows the ground state's gap by 0.20 eV. Unless it is said below, a deep level stays put while those edges move, so its depth changes by that edge's shift.", "The level (+1/−1) takes more than one electron at once (negative U), and there the charge 0 lies 0.20 eV higher by a hydrogen-like estimate.", "At a charge of +1, it has 1 Sb at 1.74 Å and 1 Cd at 2.03 Å. At a charge of −1, it has 1 Ga at 1.60 Å, and one Ga atom has moved 0.9 Å towards it."]}, "run_times": {"this_property": ["Our DFT code, r²SCAN single point, 2 runs (4 atoms): 6 s (108 k-points) and 8 s (392 k-points) on 4 vCPUs (AMD EPYC).", "Our DFT code, r²SCAN single point with band energies, 4 runs (4 atoms, 196 k-points): from 7 s (bands at 21 k-points) to 24 s (bands at 150 k-points) on 4 vCPUs (AMD EPYC), summing to 47 s.", "Our DFT code, HSE06 single point with band energies (4 atoms, 196 k-points, bands at 3 k-points): 65 s on 16 vCPUs (AMD EPYC).", "Our DFT code, r²SCAN single point with band energies (4 atoms, 196 k-points, bands at 4 k-points): 8 s on 4 vCPUs (AMD EPYC).", "Our DFT code, r²SCAN DFPT Γ-point phonons, permittivity and Born charges with their ground state (4 atoms, 392 k-points, further k-points of its own for the field's response): 49 s on 16 vCPUs (AMD EPYC).", "pydefect, finite-size charge corrections, 12 runs: 2 to 3 s each on 4 vCPUs (AMD EPYC), summing to 25 s.", "Its runs, timed or not, include those on the perfect crystal, and any on an element, but not those behind its hull of competing phases."]}}